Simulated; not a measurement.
{"fragment": "WCl2", "formula": "WCl2", "face": "tetragonal WSi₂(112)", "about": "Part of a network of reactions for the thermal atomic layer deposition of WSi2 on itself. The slab was cut from the crystal at rev-vdW-DF2's lattice (a = 3.226, c = 7.858 Å), and is 8.4 Å thick, with its lowest 57% of atoms held and Si outermost. In rev-vdW-DF2 it had the lowest surface energy of 19 endings of 9 low-index faces that aren't polar, each in its smallest cell, at chemical potentials midway between those of the film's equilibria with its two neighbouring solids. In rev-vdW-DF2's tests of this slab with Cl, CO and an adatom, a finer k-mesh than the energies' moved an energy of adsorption by up to 0.005 eV (0.3%), a wider cell (where the site was the same) by 0.04 eV (2.4%), and more held layers by 0.09 eV (5.5%), where the percentages are of those energies' mean size. Its outer atoms shift off their symmetric places, in patterns that lie within 0.02 eV a cell of one another. The film is taken to be this form of the crystal, though it may grow in another, or be amorphous.", "method": "Plane-wave PAW DFT. rev-vdW-DF2 made the structures and vibrations, from starts that learned potentials proposed, and r²SCAN+rVV10, optB88-vdW and RPBE are single points on those structures. optB88-vdW is close kin to rev-vdW-DF2, so their agreement shows little, and RPBE has no dispersion, so it binds large fragments too weakly. A star marks what is adsorbed. Each fragment is alone in its cell on a clean face, where a film that grows is crowded and rough. Energies are electronic, with no zero-point energy unless they say so. The slab is W24Si60, with its lowest 48 atoms held, in a cell of 1.24 nm² by 25 Å, with a dipole correction. Its k-mesh is 2×2 shifted for structures and 3×3 for energies, which are extrapolated from a Gaussian smearing of 0.2 eV. Each energy had a search for lower electronic states. rev-vdW-DF2's also tested for a magnet, and the other methods have spin only where it found one. Free molecules and solids were relaxed in rev-vdW-DF2 too, in cells and meshes of their own, and each method has one cutoff for them and the slab. Atoms count as bonded within 1.22 times the sum of their covalent radii plus 0.1 Å, and hollows of different stacking aren't told apart. Wavenumbers are with the slab held still, so by the reduced mass the stretch of a bond to one of its atoms is too low, by up to about half where that atom is much the lighter.", "search": "The learned potential PET-MAD relaxed 112 starts, which were made by docking it at random sites. It then tried 64 changes to the lowest. Another learned potential relaxed 144 more starts. DFT relaxed 3 of the proposed structures.", "known_errors": ["Against 9 binding energies of H, O and small molecules on Ru, Rh and Ir, derived from measurements, the mean absolute error was 0.33 eV (29% of the mean size) in rev-vdW-DF2, 0.49 (43%) in r²SCAN+rVV10, 0.33 (29%) in optB88-vdW and 0.29 (25%) in RPBE. In rev-vdW-DF2, all of them were too strong. RPBE's error is mostly that of NH₃ and two alkanes, which it binds too weakly or not at all. In rev-vdW-DF2, 7 differences between them of over 0.2 eV (0.61 on average) were 25% off, and 100% had the right sign. So rev-vdW-DF2 missed our pass mark (0.2 eV and 25%, with differences under 50% off and 85% right in sign). Trends between faces are barely tested. No measured case had a halogen, a precursor or a large ligand, or was on Mo or a compound.", "In all 26 whole reactions that were checked against tabulated enthalpies (of metal halides, carbonyls and RuO₄), all four methods put the way from the gaseous precursor to the film too far uphill, by a mean 1.6 to 1.9 eV a molecule (47% to 57% of the mean size). Their spread doesn't show this error, and how it's shared among the steps is unknown.", "A random 75 early fragments were searched again, about three times as hard and from another seed. In rev-vdW-DF2 that found a state over 0.1 eV lower (3% of a mean formation energy) in 6 of them, by at most 0.8 eV. The larger ones among them had had about 50 to 65 starts on PET-MAD, where later ones have 112."], "first_starts_that_became_something_else_on_PET-MAD": {"WCl* + Cl*": 7}, "formation_energy_eV": {"reaction": "W(solid) + 2 HCl(g) → WCl2* + H2(g)", "rev-vdW-DF2": -2.2, "r²SCAN+rVV10": -2.42, "optB88-vdW": -2.3, "RPBE": -1.71, "range": "0.71 eV, 33% of their mean size (0.22 eV without RPBE)", "signs": "agree"}, "in_rev-vdW-DF2": {"bonded": "W to 5 Si and 2 W; Cl to 1 Si", "bonds_to_the_slab_Å": {"W1–Si(s)": [2.48, 2.5, 2.55, 2.56, 2.61], "W1–W(s)": [3.18, 3.27], "Cl3–Si(s)": [2.22]}, "own_bonds_Å": {"W1–Cl2": 2.33, "W1–Cl3": 2.65}, "bader_charge_e": -0.63, "bader_charges_e": {"W1": 0.57, "Cl2": -0.55, "Cl3": -0.65}, "work_function_eV": {"clean": 4.63, "with_it": 5.06}, "d_band_centre_of_the_bonded_atoms_when_clean_eV": -0.31, "largest_move_of_a_slab_atom_Å": 0.26, "poses_and_their_eV_above_it_on_the_structures_mesh": [["W to 5 Si and 2 W; Cl to 1 Si", 0.0], ["W to 5 Si and 2 W; Cl to 1 Si (×2)", 0.13]], "structure_Å": "W1 0.00 0.00 0.75; Cl2 -0.06 1.13 2.79; Cl3 0.71 -2.06 2.26; Si(s) -0.05 0.02 -1.81; W(s) -0.82 2.48 -1.22; W(s) 2.40 -0.77 -1.20; Si(s) -1.62 -1.63 -0.49; Si(s) 1.52 1.61 -0.36; Si(s) -2.25 0.78 -0.01; Si(s) 0.78 -2.32 0.05"}, "run_times": ["a search for a fragment's poses with the learned potential PET-MAD (87 atoms): 384 s on 16 vCPUs (AMD EPYC).", "relaxations with a learned potential, and not DFT (87 atoms): 13 s on one shared H100.", "rev-vdW-DF2 relaxation of a slab, 4 runs (84 to 87 atoms): 26 to 136 s each on 16 vCPUs (AMD EPYC).", "rev-vdW-DF2 single point on a slab, with a search for lower electronic states, 3 runs (84 to 87 atoms): 16 to 265 s each on 16 vCPUs (AMD EPYC).", "r²SCAN+rVV10 single point on a slab, with a search for lower electronic states, 2 runs (84 to 87 atoms): 82 to 119 s each on 16 vCPUs (AMD EPYC).", "optB88-vdW single point on a slab, with a search for lower electronic states, 2 runs (84 to 87 atoms): 29 to 53 s each on 16 vCPUs (AMD EPYC).", "RPBE single point on a slab, with a search for lower electronic states, 2 runs (84 to 87 atoms): 19 to 44 s each on 16 vCPUs (AMD EPYC).", "rev-vdW-DF2 force constants of an adsorbate by finite differences in the DFT code (87 atoms): 273 s on 16 vCPUs (AMD EPYC)."]}